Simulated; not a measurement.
{"formula": "LiAlGe", "space_group": "F-43m", "property": "band gap under pressure", "method": {"name": "r²SCAN, from cells of slightly less and more volume with the shape and atoms relaxed, at 0 K", "program": "dft", "known_error": "In our tests of r²SCAN on nine mostly stiff crystals without moments, the gap's dE/d ln V was on average 1.0 eV from the measured one and its dE/dP 7 meV per GPa, though a soft crystal's error per GPa can be many times that."}, "caution": "The crystal's structure or ground state is in some doubt; see the notes after the results.", "values": {"gap_slope_with_pressure_meV_per_GPa": -19.3, "gap_slope_with_log_volume_eV": 1.21, "least_direct_gap_slope_with_log_volume_eV": -8.31, "hydrostatic_bulk_modulus_GPa": 62.4}, "structure": {"cell": {"a": 5.968}, "sites": [["Li", "4a", 0, 0, 0], ["Al", "4b", 0.5, 0.5, 0.5], ["Ge", "4c", 0.25, 0.25, 0.25]], "relaxed_in": "r²SCAN", "starting_structure": "a measured one from the Crystallography Open Database"}, "ground_state": {"method": "r²SCAN", "program": "dft", "energy_above_hull_meV_per_atom": 0, "band_gap_eV": 0.3, "magnetic_order": "none"}, "notes_on_the_results": {"notes": ["With 1% less and more volume (steps of 0.01 in ln V), and the shape and atoms relaxed, the pressure changes by +0.64 and −0.61 GPa, which is a bulk modulus of 62.4 GPa.", "The r²SCAN gap changes by −12 meV when squeezed and by +12 meV when stretched, so dE/d ln V is 1.21 eV and dE/dP is −19.3 meV per GPa.", "The least direct gap changes by +83 meV when squeezed and by −83 meV when stretched, so its dE/d ln V is −8.31 eV and its dE/dP is 133.1 meV per GPa.", "The remaining notes are on the crystal's structure and ground state.", "Learned potentials relaxed some other structures of this formula and put them higher, and DFT didn't calculate them, so one may still be lower.", "In r²SCAN, a gap as narrow as this crystal's is often half the real one, or less."]}, "run_times": {"this_property": ["r²SCAN relaxation in a fixed cell, 3 runs (3 atoms, 9×9×9 k-mesh, 1 step): 5 s each on 4 vCPUs (AMD EPYC), summing to 15 s.", "r²SCAN single point with band energies, 3 runs (3 atoms, 432 k-points, bands at 97 k-points): 6 s each on 4 vCPUs (AMD EPYC), summing to 18 s.", "Together these used 2.2 vCPU-minutes."]}}